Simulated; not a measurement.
{"formula": "ScIn3S6", "space_group": "R3", "property": "elastic stiffness", "method": {"name": "r²SCAN, from the stresses under strains of about 1% with the atoms relaxed, at 0 K", "program": "dft", "known_error": "In our tests of r²SCAN on semiconductors and insulators without moments, the bulk modulus was typically 6% from the measured one (167 crystals), and the shear modulus 4%, mostly too high (57)."}, "notes": ["The constants are the independent ones, in Voigt's notation, with x along a and y in the plane of a and b.", "The first three moduli are a polycrystal's, as Hill's means of Reuss's and Voigt's bounds, and they give the sound speeds and the Debye temperature. The hydrostatic bulk modulus is a single crystal's, in the limit of zero pressure. The minimum conductivity is Cahill's estimate of what vibrations alone would carry in the same solid fully disordered, at high temperature, and isn't the crystal's.", "An elastically stable crystal can still have unstable vibrations.", "The remaining notes are on the crystal's structure and ground state.", "The gap in r²SCAN is typically 20 to 30% too narrow, by our tests."], "values": {"bulk_modulus_GPa": 84.4, "shear_modulus_GPa": 29.6, "young_modulus_GPa": 79.5, "poisson_ratio": 0.34, "elastically_stable": true, "elastic_constants_GPa": {"C11": 132, "C12": 71.7, "C13": 58.0, "C33": 122, "C44": 26.8, "C14": 1.2, "C15": -3.7}, "density_g_per_cm3": 4.38, "hydrostatic_bulk_modulus_GPa": 84.1, "bulk_modulus_bounds_GPa": [84.1, 84.7], "shear_modulus_bounds_GPa": [29.2, 30.0], "universal_anisotropy_index": 0.15, "bulk_over_shear_modulus": 2.85, "young_moduli_along_x_y_z_GPa": [84.9, 84.9, 89.5], "linear_compressibilities_along_x_y_z_per_TPa": [3.53, 3.53, 4.82], "longitudinal_sound_speed_km_per_s": 5.32, "transverse_sound_speed_km_per_s": 2.6, "mean_sound_speed_km_per_s": 2.92, "debye_temperature_K": 310, "minimum_lattice_thermal_conductivity_W_per_m_K": 0.74}, "structure": {"cell": {"a": 6.57, "c": 17.694}, "sites": [["Sc", "3a", 0, 0, 0], ["In", "3a", 0, 0, 0.2049], ["In", "3a", 0, 0, 0.4971], ["In", "3a", 0, 0, 0.7025], ["S", "9b", 0.0022, 0.701, 0.0978], ["S", "9b", 0.0077, 0.3085, 0.5984]], "relaxed_in": "r²SCAN", "starting_structure": "a calculated one from the Alexandria database"}, "ground_state": {"method": "r²SCAN", "program": "dft", "energy_above_hull_meV_per_atom": 38, "magnetic_order": "none"}, "run_times": {"this_property": ["r²SCAN relaxation in a fixed cell for the elastic constants, 4 runs (10 atoms, 98 k-points): from 34 s (4 steps) to 84 s (5 steps) on 4 vCPUs, summing to 3.5 min."]}}